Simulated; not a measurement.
{"formula": "C12H4F6", "space_group": "C2/c", "property": "relaxed structure and formation energy", "method": {"name": "r²SCAN+rVV10", "program": "dft", "known_error": "On molecular and organic crystals with hydrogen in our tests, none with a Hubbard U, it put 14 formation energies 0.1 eV per atom below their measured enthalpies, and made volumes 5% too small, on average. Its competing phases and elements may have used any of our builds. Put on one zero, their energies agreed within 0.13 meV per atom in nine of ten, but about one magnetic run in fifty ended in another state."}, "notes": ["A learned potential took the relaxation's first steps, and DFT finished it. No distortion of lower symmetry was looked for, except any that an order of spins or orbitals brings, so the crystal may be unstable against one.", "The hull is built from a list of measured and predicted phases of these elements, in the same method. Most of those were relaxed by a learned potential and then loosely by DFT, which in a few left the potential's cell as it was.", "The cohesive energy is relative to free atoms, and not to free molecules.", "An organic compound can lie far above the hull and still keep, since its bonds change only over high barriers.", "The groups are judged by their atoms' distances, and leave out bonds to metals.", "A label such as C1 counts that element's sites, in the structure's order.", "The formation energy is relative to graphite, H₂ molecules and F₂ molecules.", "Our list of phases has no other structure of this formula, so none was compared.", "In a crystal of molecules, the gap in r²SCAN+rVV10 was typically 35 to 45% narrower than by G₀W₀ in our tests."], "structure": {"cell": {"a": 12.866, "b": 6.195, "c": 11.979, "beta": 110.64}, "sites": [["C", "8f", 0.0364, 0.0307, 0.2145], ["C", "8f", 0.0368, 0.197, 0.1362], ["C", "8f", 0.1014, 0.1977, 0.0654], ["C", "8f", 0.1082, 0.1405, 0.7184], ["C", "8f", 0.1678, 0.0187, 0.0729], ["C", "8f", 0.1744, 0.1524, 0.6494], ["H", "8f", 0.097, 0.328, 0.0039], ["H", "8f", 0.2281, 0.2893, 0.6545], ["F", "8f", 0.0332, 0.3623, 0.3744], ["F", "8f", 0.1131, 0.3032, 0.7934], ["F", "8f", 0.2276, 0.0086, 0.0011]], "relaxed_in": "r²SCAN+rVV10", "before_relaxation": {"source": "a measured one from the Crystallography Open Database", "space_group": "C2/c", "cell": {"a": 13.044, "b": 6.284, "c": 12.147, "beta": 108.79}, "sites": [["C", "8f", 0.0364, 0.0319, 0.2138], ["C", "8f", 0.0361, 0.1939, 0.1354], ["C", "8f", 0.1005, 0.1945, 0.0642], ["C", "8f", 0.1081, 0.1347, 0.7178], ["C", "8f", 0.1673, 0.0204, 0.0727], ["C", "8f", 0.1743, 0.1464, 0.6489], ["H", "8f", 0.0988, 0.3086, 0.0124], ["H", "8f", 0.222, 0.2629, 0.6537], ["F", "8f", 0.0336, 0.3564, 0.3746], ["F", "8f", 0.113, 0.2945, 0.7931], ["F", "8f", 0.2282, 0.0107, 0.0013]]}}, "values": {"formation_energy_eV_per_atom": -0.549, "energy_above_hull_meV_per_atom": 293, "cohesive_energy_eV_per_atom": 5.42, "band_gap_eV": 4.05, "gap_is_direct": false, "least_direct_gap_eV": 4.09, "density_g_per_cm3": 1.95, "volume_Å3_per_atom": 10.15, "magnetic_order": "none", "covalent_groups_of_non_metals_per_formula_unit": {"C12H4F6": 1}, "dimensions_of_bonding": 0, "is_polar": false, "nearest_neighbours_Å": {"C–H": 1.08, "C–F": 1.34, "C–C": 1.38}, "neighbours": {"C1": "3 C (1 at 1.39, 1 at 1.40 and 1 at 1.47 Å)", "C2, C4 and C5": "1 F at 1.34 Å and 2 C at 1.38 to 1.40 Å", "C3 and C6": "1 H at 1.08 Å and 2 C at 1.38 Å (C–C–C 117°)", "H1 and H2": "1 C at 1.08 Å", "F1, F2 and F3": "1 C at 1.34 Å"}, "lowest_mixture_of_other_formulas": [{"formula": "C", "share_of_atoms": 0.523}, {"formula": "HF", "space_group": "Cmc2_1", "share_of_atoms": 0.364, "formation_energy_eV_per_atom": -1.678, "structure_is_from": "our own calculations"}, {"formula": "CF4", "space_group": "C2/c", "share_of_atoms": 0.114, "formation_energy_eV_per_atom": -2.036, "structure_is_from": "the Materials Project"}], "energy_above_that_mixture_meV_per_atom": 293}, "measured": ["Measured at 110 K: a = 13.044 Å, b = 6.284 Å, c = 12.147 Å and β = 108.79° (Lu et al., Chemistry of Materials, 2014; COD 4002038). The relaxed volume is 5.2% smaller. In the measured cell, the relaxed fractional coordinates put every atom but H within 0.06 Å of its measured place, and every H within 0.19 Å. A measured place of H is often rough, above all where it was found with X-rays, which hardly see H and put it too near the atom that it is bonded to.", "Measured: volume 10.71 Å³/atom (110 K, diffraction)."], "notes_on_the_results": {"notes": ["Its volume ends 5% smaller than in the measured structure from which it began. The calculation leaves out thermal and zero-point expansion.", "The strongest bonds, judged by their lengths, form separate C₁₂H₄F₆ groups, and the shortest contact between those is H–F at 2.42 Å. Between atoms other than H it is F–F at 2.64 Å.", "No moments survive from a start with parallel spins.", "The band gap is indirect, from the zone-boundary point k = (1, 0, 0) to a point near k = (0, 0.49, 0). The least direct gap lies at a point near k = (0, 0.49, 0). Here k is in the reciprocal axes of the conventional cell."]}, "run_times": {"relaxation_and_ground_state": ["The learned potential PET-MAD, first guess at the structure, which DFT may not use (44 atoms): 16 s on 4 vCPUs (Intel Xeon).", "r²SCAN+rVV10 single point (44 atoms, 24 k-points, spin-polarised): 7 s on 16 vCPUs (AMD EPYC).", "r²SCAN+rVV10 relaxation, 2 runs (44 atoms): 13 s (24 k-points, 12 steps) and 17 s (100 k-points, 2 steps) on 16 vCPUs.", "r²SCAN+rVV10 single point with band energies, 2 runs (44 atoms, 24 k-points): 7 s (bands at 37 k-points) and 11 s (bands at 64 k-points) on 16 vCPUs (AMD EPYC).", "Together these used 16 vCPU-minutes."]}}